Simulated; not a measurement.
{"property": "core-level binding energies and their shifts (XPS)", "surface": "α-cristobalite SiO₂(101) with 4.9 single silanols per nm²", "species": "What this step leaves on the surface.", "step": "Co-reactant's ligand exchange, on α-cristobalite SiO₂(101) with 4.9 single silanols per nm²: first HfCl₄ binds at O–H and loses Cl as HCl; and in this step AcOH replaces the grafted group's Cl with OAc, releasing HCl", "equation": "O–HfCl₃* + AcOH → O–HfCl₂(OAc)* + HCl", "notation": "A star marks what is bound to the surface. The atoms before a grafted atom count the surface's hydrogens that its ligands have taken, and it may be bonded to more.", "molecules": ["HfCl₄, hafnium tetrachloride", "AcOH, acetic acid", "HCl, hydrogen chloride"], "structure_from": "r²SCAN+rVV10 in our DFT code relaxed it, after a search with a learned potential. In that functional the step's energy is -0.36 eV, where a negative one is downhill. That doesn't show that the step occurs, and the product may have lower forms.", "series": ["Core levels after a step on α-cristobalite SiO₂(101) with 4.9 single silanols per nm²: first MCl₄ binds at O–H and loses Cl as HCl; and in this step AcOH replaces the grafted group's Cl with OAc, releasing HCl, changing the central atom M", "Core levels after a step on α-cristobalite SiO₂(101) with 4.9 single silanols per nm²: first HfL₄ binds at O–H and loses L as HL; and in this step AcOH replaces the grafted group's L with OAc, releasing HL, changing the ligand L", "Core levels after a step on α-cristobalite SiO₂(101) with 4.9 single silanols per nm²: first HfCl₄ binds at O–H and loses Cl as HCl; and in this step HY replaces the grafted group's Cl with Y, releasing HCl, changing the molecule HY"], "slab": "The slab was cut from the bulk crystal, with two sheets of tetrahedra. Its lowest layers are held at the bulk's places, and their cut bonds are capped with H. Its top was annealed with the learned potential PET-MAD-S 1.6, and r²SCAN+rVV10 then chose among several forms. Here its cell has 66 O, 32 Si, 18 H, Hf, 2 Cl and 2 C in all, on 1.63 nm², which makes 0.61 of the added species per nm².", "definition": "A binding energy is the energy that takes one electron out of that atom's core shell, with the other electrons relaxed and the nuclei held, as in the main line of an X-ray photoelectron spectrum (XPS). It counts from the clean face's vacuum level, with the substrate's own lines held where they are on the clean face, as spectra are aligned in practice. A measured spectrum counts from the sample's Fermi level, and so lies several eV lower, so it's the distances between the lines here, the substrate's included, that compare with one. A shift is this line less the other, so that a positive one is a higher binding energy. Its initial-state part is the change in the depth of the shell's Kohn–Sham level without a hole, and its final-state part is the rest, which is negative where the hole is better screened. Satellites, multiplets and vibrations are left out.", "method": "Plane-wave PAW DFT in VASP 6.6.1, in r²SCAN, HSE06 and PBEsol, all on that one structure, with a cutoff of 450 eV, real-space projectors, Gaussian smearing of 0.05 eV, the Γ point, and the Coulomb kernel cut off across the vacuum. The PAW files are O, Si_GW, H, Hf_sv_GW, Cl_GW and C. Each energy is the difference of two self-consistent total energies, with and without the hole (ΔSCF). The hole is spherical and has no spin, and the rest of the core is frozen. The runs have no spin. The electron leaves the slab. Our own classical correction turns the thin slab, with a hole in every cell, into a thick solid with one hole. It treats the hole as a charge in a layered dielectric (after Komsa and Pasquarello, Phys. Rev. Lett. 110, 095505, 2013), whose permittivity is the slab's own answer to a field in r²SCAN. With a hole the bands' fillings are held, with few or no empty bands, so VASP's warnings of too few bands and of their order are expected. The energy is minimised until a step gains under 3 meV, or for at most 16 steps (twice, if those still gain over 30), in PBEsol from the ground state's orbitals, and then in each other functional from the last one's. That aims at the state which grows out of the ground state, though where the hole pulls an empty level down, electrons can drift into it. Charges are Bader's, from critic2, and count the hole's own. They're only a rough guide to a shift, since a hole makes its atom's basin swell, and the border between two atoms of one element moves easily. So a species' gain of Bader electrons overstates what the hole draws from the slab, most of all where its atom is bonded to the surface. A bond here is a distance within about 0.4 Å of the sum of two covalent radii.", "scale": "The calculation gives only differences, so each functional is made to match one measured line of each element, which no shift depends on: Hf 4f7/2 at 14.2 eV from the Fermi level in hafnium (as given by the X-Ray Data Booklet), with HSE06 made to match r²SCAN on HfCl4 gas instead; Cl 2p3/2 at 207.39 eV in HCl gas (as given by Beach, 1985); O 1s at 539.9 eV in H2O gas (as given by Ozaki et al., 2016); C 1s at 290.84 eV in CH4 gas (as given by Wang and Chong, 2025); Si 2p3/2 at 107.1 eV in SiH4 gas (our estimate from the 107.3 eV that Ozaki et al., 2016 give for Si 2p, which we take for the doublet's centre). ", "known_errors": "Our lab check was on OH, water and small molecules on oxides, half of them on TiO₂. r²SCAN missed 14 measured shifts between two lines of one element in one sample by 0.30 eV on average, or 11% of their mean size (HSE06 by 0.31 eV and PBEsol by 0.29 eV), and by 1.1 at most, and had the right sign in 14 of the 14 of 0.2 eV or more. It missed 4 distances between lines of unlike elements by 0.34 eV on average, or 0.16% (HSE06 by 0.26 eV and PBEsol by 0.53 eV), and by 0.5 at most. That met our own marks. It had no case like this one, with such a species on this sort of substrate, so these values' errors may be larger. A transition metal's own line in a compound is less sure: r²SCAN missed 6 measured shifts of Ti, Cr, Fe and Co between gases by 0.45 eV on average, or 18% (HSE06 by 0.30 eV). The scale of Hf is set in a metallic crystal, and carries over to other materials less well. On such scales r²SCAN's binding energies of gases were off from measurements by -0.1 to +0.1 eV for Sn, -1.2 to -0.3 eV for Ti, -1.1 to -0.3 eV for Cr, +0.3 to +0.4 eV for Fe and +0.2 to +0.9 eV for Co (at most 0.3%), and no other element was tested. A distance between such a line and another element's has that error too, and shifts between like compounds should be surer. On the molecules by which we chose the PAW files, r²SCAN's shifts differed on average from those of all-electron PySCF, whose whole core relaxes, by 0.04 eV for Hf (2%; 3 molecules; 0.25 eV in the final-state part alone), 0.09 eV for Cl (3%; 7 molecules; 0.03 eV in the final-state part alone), 0.03 eV for O (2%; 8 molecules; 0.05 eV in the final-state part alone), 0.05 eV for C (1%; 10 molecules; 0.03 eV in the final-state part alone) and 0.18 eV for Si (7%; 6 molecules; 0.11 eV in the final-state part alone). In tests on a few insulators and semiconductors, a line moved by 0.03 eV on average and 0.16 at most with the holes twice as far apart, at the same coverage (21 holes, in PBEsol); by 0.03 eV on average and 0.10 at most with a thicker slab (9 holes, in PBEsol); by 0.01 eV on average and 0.08 at most with a finer k-mesh (15 holes, in PBEsol); by 0.03 eV on average and 0.13 at most with a cutoff of 600 eV and exact projectors (9 holes, in r²SCAN). Between our thin slabs of one compound, the distance of the substrate's own lines from each other varies by up to about 0.4 eV (0.7 in SrTiO₃). No shift of a surface species from a free molecule was checked against measurements, and such a one also has the error of the face's vacuum level. The lines are for this coverage, and include the field of the species in the other cells. In three PBEsol tests outside metals, a quarter of the coverage moved a line by 0.14 to 0.37 eV, or 14 to 27% of the species' change to the vacuum level. A line also depends on its structure: bonds 0.02 Å shorter moved one molecule's Hf 4f by 0.22 eV.", "substrate": {"about": "Its own lines are of a hole on one atom near the clean slab's middle, which is only 4 Å under its outermost atoms, moved by their initial-state shifts to the mean of that element's atoms there.", "binding_energy_eV": {"Si 2p3/2": {"r²SCAN": 108.64, "HSE06": 108.69, "PBEsol": 108.4}, "O 1s": {"r²SCAN": 537.97, "HSE06": 537.95, "PBEsol": 537.94}}, "electronic_permittivity_in_the_slab's_middle_in_r²SCAN": 2.2, "change_of_the_vacuum_level_from_the_clean_face's_in_r²SCAN_eV": 0.15}, "lines": [{"line": "Hf 4f7/2", "atom": "Hf1", "which_is": "Hf in C2H3Cl2HfO2, bonded to 2 O and 2 Cl, and to 2 O of the surface", "atoms_like_it_with_itself": 1, "bond_lengths_ang": {"O": [2.16, 2.25], "Cl": [2.33, 2.38], "surface O": [1.94, 2.37]}, "height_over_the_clean_face's_outermost_heavy_atom_ang": 1.3, "binding_energy_eV": {"r²SCAN": 23.25, "HSE06": 23.28, "PBEsol": 22.82}, "shifts": [{"from": "free HfCl4's Hf bonded to 4 Cl", "eV": {"r²SCAN": -1.02, "HSE06": -0.99, "PBEsol": -1.07}, "initial-state_part_in_r²SCAN_eV": -0.46, "final-state_part_in_r²SCAN_eV": -0.56}], "in_r²SCAN": {"bader_charge_without_and_with_the_hole_e": [2.56, 2.64], "species'_gain_of_bader_electrons_with_the_hole": 0.29, "correction_for_the_hole's_images_already_included_eV": 2.21}}, {"line": "Cl 2p3/2", "atom": "Cl2", "which_is": "Cl in C2H3Cl2HfO2, bonded to Hf", "atoms_like_it_with_itself": 2, "bond_lengths_ang": {"Hf": [2.33]}, "height_over_the_clean_face's_outermost_heavy_atom_ang": 2.8, "binding_energy_eV": {"r²SCAN": 204.74, "HSE06": 204.77, "PBEsol": 204.77}, "shifts": [{"from": "free HfCl4's Cl bonded to Hf", "eV": {"r²SCAN": -1.38, "HSE06": -1.38, "PBEsol": -1.37}, "initial-state_part_in_r²SCAN_eV": -0.82, "final-state_part_in_r²SCAN_eV": -0.56}], "in_r²SCAN": {"bader_charge_without_and_with_the_hole_e": [-0.6, 0.12], "species'_gain_of_bader_electrons_with_the_hole": 0.14, "range_of_the_like_atoms'_initial-state_shifts_from_this_one_eV": [0.0, 0.22], "correction_for_the_hole's_images_already_included_eV": 2.29}}, {"line": "O 1s", "atom": "O3", "which_is": "O in C2H3Cl2HfO2, bonded to C and Hf", "atoms_like_it_with_itself": 2, "bond_lengths_ang": {"C": [1.26], "Hf": [2.25]}, "height_over_the_clean_face's_outermost_heavy_atom_ang": 2.6, "binding_energy_eV": {"r²SCAN": 538.2, "HSE06": 538.23, "PBEsol": 538.2}, "shifts": [{"from": "the substrate's own line", "eV": {"r²SCAN": 0.22, "HSE06": 0.27, "PBEsol": 0.26}, "initial-state_part_in_r²SCAN_eV": 0.4, "final-state_part_in_r²SCAN_eV": -0.18}, {"from": "free AcOH's O bonded to C", "eV": {"r²SCAN": 0.01, "HSE06": 0.03, "PBEsol": -0.06}, "initial-state_part_in_r²SCAN_eV": 1.3, "final-state_part_in_r²SCAN_eV": -1.29}], "in_r²SCAN": {"bader_charge_without_and_with_the_hole_e": [-1.23, -0.7], "species'_gain_of_bader_electrons_with_the_hole": 0.14, "range_of_the_like_atoms'_initial-state_shifts_from_this_one_eV": [0.0, 0.24], "correction_for_the_hole's_images_already_included_eV": 2.25}}, {"line": "C 1s", "atom": "C4", "which_is": "C in C2H3Cl2HfO2, bonded to 2 O and C", "atoms_like_it_with_itself": 1, "bond_lengths_ang": {"O": [1.26, 1.3], "C": [1.48]}, "height_over_the_clean_face's_outermost_heavy_atom_ang": 2.0, "doubt": "Its energy was slow to settle, probably as electrons drifted into a level that the hole pulls down. So every functional's value may include some or all of that transfer, and a measured line may be split, or lie higher. ", "binding_energy_eV": {"r²SCAN": 294.99, "HSE06": 295.29, "PBEsol": 294.81}, "shifts": [{"from": "free AcOH's C bonded to 2 O and C", "eV": {"r²SCAN": -0.27, "HSE06": -0.18, "PBEsol": -0.36}, "initial-state_part_in_r²SCAN_eV": 1.09, "final-state_part_in_r²SCAN_eV": -1.36}], "in_r²SCAN": {"bader_charge_without_and_with_the_hole_e": [1.57, 0.43], "species'_gain_of_bader_electrons_with_the_hole": 0.14, "correction_for_the_hole's_images_already_included_eV": 2.24}}, {"line": "C 1s", "atom": "C5", "which_is": "C in C2H3Cl2HfO2, bonded to 3 H and C", "atoms_like_it_with_itself": 1, "bond_lengths_ang": {"H": [1.09, 1.09, 1.09], "C": [1.48]}, "height_over_the_clean_face's_outermost_heavy_atom_ang": 2.2, "binding_energy_eV": {"r²SCAN": 291.32, "HSE06": 291.38, "PBEsol": 291.25}, "shifts": [{"from": "free AcOH's C bonded to 3 H and C", "eV": {"r²SCAN": -0.26, "HSE06": -0.23, "PBEsol": -0.31}, "initial-state_part_in_r²SCAN_eV": 0.54, "final-state_part_in_r²SCAN_eV": -0.8}], "in_r²SCAN": {"bader_charge_without_and_with_the_hole_e": [0.03, -1.11], "species'_gain_of_bader_electrons_with_the_hole": 0.08, "correction_for_the_hole's_images_already_included_eV": 2.28}}, {"line": "O 1s", "atom": "O6", "which_is": "surface O bonded to H and Si, and to Hf of the species", "atoms_like_it_with_itself": 1, "bond_lengths_ang": {"H": [0.97], "Si": [1.67], "species Hf": [2.37]}, "height_over_the_clean_face's_outermost_heavy_atom_ang": 0.0, "binding_energy_eV": {"r²SCAN": 539.53, "HSE06": 539.53, "PBEsol": 539.41}, "shifts": [{"from": "the substrate's own line", "eV": {"r²SCAN": 1.56, "HSE06": 1.58, "PBEsol": 1.47}, "initial-state_part_in_r²SCAN_eV": 1.38, "final-state_part_in_r²SCAN_eV": 0.18}], "in_r²SCAN": {"bader_charge_without_and_with_the_hole_e": [-1.49, -0.93], "correction_for_the_hole's_images_already_included_eV": 2.08}}, {"line": "O 1s", "atom": "O7", "which_is": "surface O bonded to Si, and to Hf of the species", "atoms_like_it_with_itself": 1, "bond_lengths_ang": {"Si": [1.62], "species Hf": [1.94]}, "height_over_the_clean_face's_outermost_heavy_atom_ang": -0.3, "binding_energy_eV": {"r²SCAN": 537.1, "HSE06": 537.08, "PBEsol": 537.12}, "shifts": [{"from": "the substrate's own line", "eV": {"r²SCAN": -0.87, "HSE06": -0.88, "PBEsol": -0.82}, "initial-state_part_in_r²SCAN_eV": -0.24, "final-state_part_in_r²SCAN_eV": -0.63}], "in_r²SCAN": {"bader_charge_without_and_with_the_hole_e": [-1.44, -0.82], "correction_for_the_hole's_images_already_included_eV": 2.1}}], "agreement_of_the_functionals": {"shifts_whose_sign_they_agree_on": 7, "shifts_whose_sign_they_disagree_on": 0, "other_shifts_within_0.1_eV_of_zero_in_one_or_more": 1, "their_mean_span": "0.08 eV, or 12% of the shifts' mean size"}, "clean_face's_top_atoms'_binding_energies_in_r²SCAN_eV": ["O bonded to H and Si, 0.3 Å deep: 538.52", "O bonded to 2 Si, 1.3 Å deep: 538.13", "O bonded to 2 Si, 1.9 Å deep: 538.04", "O bonded to 2 Si, 2.9 Å deep: 537.98"], "structure": {"about": "In Å, with z along the outward normal. The atoms with lines are numbered, and the rest of the species and the slab's nearest atoms follow.", "cell_ang": [[12.857, 0.0, 0.0], [-2.052, 12.692, 0.0], [0.0, 0.0, 22.0]], "atoms": ["Hf1 0.00 0.00 0.00", "Cl2 -1.73 0.36 1.52", "O3 1.53 1.07 1.26", "C4 1.29 2.14 0.65", "C5 2.01 3.41 0.93", "O6 1.96 -0.01 -1.33", "O7 -1.05 -0.29 -1.61", "Cl 0.76 -2.16 0.68", "O 0.39 2.10 -0.28", "H 1.29 4.23 1.03", "H 2.63 3.65 0.06", "H 2.63 3.32 1.81", "H 2.43 -0.84 -1.20", "Si -1.43 -0.87 -3.06", "Si 2.33 0.76 -2.78", "H -1.06 3.01 -0.73", "H 1.82 -3.32 -1.00", "O 1.02 1.63 -3.10", "O -0.63 -2.26 -3.26", "O -0.97 0.22 -4.17", "O 2.55 -0.39 -3.87", "O 3.61 1.73 -2.62", "O -1.80 3.40 -1.23", "O -2.99 -1.22 -3.29", "O 2.43 -3.22 -1.74", "O 4.03 6.08 -1.55", "Si -0.19 1.64 -4.18", "Si -1.43 4.01 -2.68"]}, "run_times": ["the ground state of a slab in VASP, in PBEsol and then r²SCAN and then HSE06, with its answer to a field (121 atoms): 2,070 s on 16 vCPUs (AMD EPYC).", "a core hole of a slab in VASP, in PBEsol and then r²SCAN and then HSE06, 7 runs (121 atoms): 906 to 2,482 s each on 16 vCPUs (AMD EPYC, Intel Xeon)."]}